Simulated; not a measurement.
{"formula": "Sc2Rh6P", "space_group": "Fm-3m", "property": "Bader charges", "method": {"name": "r²SCAN, with Bader's analysis of the density", "program": "our DFT code", "known_error": "In our tests on over 100 crystals, our DFT code's and VASP's mean charges of an element differed by 0.01 e in the median, and by about 0.3 e at most, in perchlorates, where our DFT code's match a calculation with all the electrons."}, "notes": ["A Bader charge is not an oxidation state: in a salt it's usually smaller, and in an alloy it also counts how the atoms share the space.", "Our own script averages the atoms' charges, and gives any maximum of the density on a bond between two like atoms of a non-metal or metalloid to those atoms.", "Electrons between the atoms, as in an electride, count as an atom's unless the density has a maximum there."], "values": {"mean_charges_e": {"Sc": 1.67, "Rh": -0.59, "P": 0.21}, "mean_basin_volumes_Å3": {"Sc": 10.3, "Rh": 17.7, "P": 10.2}}, "structure": {"cell": {"a": 8.179}, "sites": [["Sc", "8c", 0.25, 0.25, 0.25], ["Rh", "24e", 0.267, 0, 0], ["P", "4a", 0, 0, 0]], "relaxed_in": "r²SCAN", "starting_structure": "a calculated one from the Alexandria database"}, "ground_state": {"method": "r²SCAN", "program": "our DFT code", "energy_above_hull_meV_per_atom": 0, "magnetic_order": "none"}, "run_times": {"this_property": ["Our DFT code, r²SCAN single point with Bader charges (9 atoms, 9×9×9 k-mesh): 24 s on 4 vCPUs (AMD EPYC)."]}}